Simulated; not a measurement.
{"formula": "V2Mo", "space_group": "C2/m", "property": "orbital make-up of the electronic states", "method": {"name": "r²SCAN, with Löwdin's projections of the states", "program": "our DFT code", "known_error": "In our tests on 61 crystals, our DFT code and VASP agreed within 0.05 eV on a centre and 1 point on a share nine times in ten, but another choice of orbitals often changes a share by 10 to 60% of itself, and typically moves a centre by 0.1 eV, or by 0.3 for an early metal's d and 0.7 for a metal's p."}, "notes": ["Our DFT code projects the states on free atoms' orbitals, made orthogonal by Löwdin's method, and our own script averages over energy, so counts and shares are approximate.", "A shell's centre is the mean energy of the middle 80% of its filled states, over all its element's atoms, and its marks are the means around their 10% and 90% points. Its count includes its share of the bonds, so a formally empty shell has one too.", "Energies are from the Fermi level, and states are counted down to −17 eV. A shell may have gaps between its marks, so its centre is a mean and needn't be a level. Weight in a distant band can pull a mark far out, and the centre too.", "Densities of states are of both spins, and are converged to about 5%, except beside narrow peaks and in dips. Those at the Fermi level are averaged over about 0.1 eV, so beside a steep edge they take in its tail.", "The rest of the states lies in shells that aren't named, such as most elements' outer s, or in no orbital, as between the atoms. Most metals' empty p shells aren't projected on, so their neighbours' counts and shares take in part of that weight."], "values": {"filled_shells": {"V 3d": {"electrons_per_atom": 3.9, "centre_eV": -1.41, "lower_mark_eV": -3.2, "upper_mark_eV": -0.3}, "Mo 4d": {"electrons_per_atom": 5.4, "centre_eV": -2.27, "lower_mark_eV": -3.9, "upper_mark_eV": -0.6}}, "states_at_the_fermi_level_per_eV_per_atom": 1.04, "mean_states_per_eV_per_atom_in_ranges_from_the_fermi_level": {"−1.5 to 0 eV": 1.51, "−0.3 to 0 eV": 1.37, "0 to 0.3 eV": 0.84, "0 to 1.5 eV": 0.63}, "shares_at_the_fermi_level_percent": {"V 3d": 69, "Mo 4d": 16, "the rest": 14}, "states_at_the_fermi_level_per_eV_per_atom_of_its_element": {"V 3d": 1.08, "Mo 4d": 0.51}}, "structure": {"cell": {"a": 9.703, "b": 3.042, "c": 6.062, "beta": 110.45}, "sites": [["V", "4i", 0.0031, 0, 0.254], ["V", "4i", 0.3353, 0, 0.4181], ["Mo", "4i", 0.3323, 0, 0.9132]], "relaxed_in": "r²SCAN", "starting_structure": "a calculated one from the Alexandria database"}, "ground_state": {"method": "r²SCAN", "program": "our DFT code", "energy_above_hull_meV_per_atom": 18, "magnetic_order": "none"}, "notes_on_the_results": {"notes": ["Within 1.5 eV of the Fermi level the density of states, per eV and atom and averaged over about 0.1 eV, is highest (1.83) at −0.45 eV. It stays above half of that from −2.08 to +0.08 eV, which reaches beyond those 1.5 eV. Within 1.5 eV of the Fermi level it is lowest (0.50) at +0.70 eV.", "The remaining notes are on the crystal's structure and ground state.", "Another structure of this formula, one from Alexandria in space group C2/m too but with its atoms arranged differently, lies 7 meV per atom below the crystal."]}, "run_times": {"this_property": ["Our DFT code, r²SCAN single point with density of states (6 atoms, 864 k-points, 6,348-point k-mesh for the density of states): 38 s on 16 vCPUs (AMD EPYC)."]}}